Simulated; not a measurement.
{"formula": "SrNi2Al9", "space_group": "P6/mmm", "property": "optical response and colour of a metal", "method": {"name": "r²SCAN", "program": "dft", "known_error": "In our tests on 21 metals, its reflectance near 633 nm missed the measured one by 4 percentage points in the median, but by 19 to 28 in copper, TiN and AuAl₂, and in an earlier test by 38 in VN."}, "notes": ["The spectrum is that of independent particles, without local fields or spin–orbit coupling. The free electrons' damping isn't calculated, but taken as 0.1 eV. The transitions between bands are smeared by 0.1 eV, and their lifetimes, which would smooth peaks and dips, are left out.", "A reflectance is a flat surface's at normal incidence, and the colour is that of its mirror reflection in daylight. They and ε are means over polarisations. The film is free-standing and has that mean ε, and the sunlight is AM1.5G. The sphere is far smaller than the wavelength, and a value for a range is a mean over photon energy.", "The lowest plasmon is taken as the first energy at which ε₁ rises through zero with an ε₂ under 2, or under 5 if that zero is sharp. The strongest peak of energy loss can lie far higher. Over 8 eV ε₁ often grazes zero, so the plasmon can be many eV wide, and another zero could have counted. Its energy hasn't been tested against measurement."], "values": {"unscreened_plasma_energy_of_free_electrons_eV": 4.22, "least_unscreened_plasma_energy_over_polarisations_eV": 3.89, "polarisation_of_plasmon_and_onset": "along c", "lowest_plasmon_eV": 14.77, "interband_onset_eV": null, "reflectance_percent": {"450 nm": 64, "550 nm": 67, "633 nm": 64, "650 nm": 64}, "permittivity_at_633_nm": {"ε1": -0.92, "ε2": 43}, "interband_ε2": {"0.5 eV": 50, "0.75 eV": 32, "1 eV": 22, "1.25 eV": 31, "1.5 eV": 32, "2 eV": 41, "3 eV": 18, "5 eV": 5.6}, "plasmonic_quality_−ε1/ε2_at_633_nm": 0.02, "colour_CIELAB": {"L*": 85, "a*": -2, "b*": 1, "C*": 2}, "sunlight_absorbed_by_an_opaque_piece_percent": 37, "daylight_through_a_10_nm_film_percent": 11, "width_of_hyperbolic_range_eV": 0.0, "absorption_of_a_small_sphere_in_water_um2_per_um3": {"400 to 700 nm": 9.3, "700 to 1350 nm": 3.8}, "mean_interband_ε2_from_800_to_2500_nm": 31}, "structure": {"cell": {"a": 7.869, "c": 3.915}, "sites": [["Sr", "1a", 0, 0, 0], ["Ni", "2c", "1/3", "2/3", 0], ["Al", "3f", 0.5, 0, 0], ["Al", "6m", 0.2128, 0.4256, 0.5]], "relaxed_in": "r²SCAN", "starting_structure": "a calculated one from the Materials Project"}, "ground_state": {"method": "r²SCAN", "program": "dft", "energy_above_hull_meV_per_atom": 0, "magnetic_order": "none"}, "notes_on_the_results": {"notes": ["The free electrons' plasma energy is 4.22 eV (3.9 across c and 4.8 along c). The plasmon is given for light polarised along c, where the crystal conducts best. That polarisation's ε₁ first rises through zero at 0.97 eV, but with an ε₂ of 19 that is too damped to count as a plasmon. The lowest zero that is sharp, or has little loss, is the plasmon at 14.77 eV.", "Up to 8 eV, the mean ε₂ of the transitions between bands has a local peak of 44 at 1.9 eV. For light polarised along c, the ε₂ of the transitions between bands is already over 1 at 0.3 eV, the lowest energy that is looked at, so no onset is given. A clear window, in which it stays under 1 just above the plasmon, is looked for only where the plasmon lies under 5 eV.", "At 633 nm, by axis, ε is −1.7 + 52i across c and 0.70 + 24i along c. Depending on the polarisation, it reflects 68% across c and 56% along c, a contrast of 12 points.", "The absorption of a small sphere of it in water has no strong, clear peak between 0.5 and 5 eV, but rises to 74 μm² per μm³ by 5 eV. The sphere's plasmon needs ε₁ near −3.5 and a small ε₂.", "From 2.71 eV to 3.06 eV, ε₁ is negative for one polarisation and positive for another, and that is the widest of several such stretches. But to count as hyperbolic it has to be larger in size than ε₂ in both, and no such range is 0.05 eV wide. Within that stretch it comes nearest at 2.92 eV, where ε is −14 + 17i across c and 2.6 + 21i along c."]}, "run_times": {"this_property": ["r²SCAN single point with independent-particle optics (12 atoms, 396 k-points, 77 empty bands): 34 min on 4 vCPUs (AMD EPYC)."]}}